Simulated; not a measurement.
{"formula": "Pd14AuSb", "space_group": "Amm2", "property": "plasma frequency and Fermi velocity", "method": {"name": "r²SCAN", "program": "The DFT code and BoltzTraP2 26.3.1", "known_error": "In our tests on 28 metals, its plasma frequencies missed the measured ones by 13% in the median and were mostly too high, most of all in the magnets Fe and FeSn, at 1.7 and 2.6 times the measured."}, "notes": ["BoltzTraP2 interpolated the bands from 7168 irreducible k-points. The sums over the Fermi surface are at 300 K, without spin–orbit coupling. The plasma frequency is Drude's, unscreened. All electrons are taken to have one mean free path λ, which isn't calculated. Correlations that make electrons heavier are left out.", "These are the figures of the magnetic order that is given, and can change much with that order."], "caution": "The crystal's structure or ground state is in some doubt; see the notes after the results.", "values": {"plasma_frequency_eV": 3.13, "rms_fermi_velocity_1e5_m_per_s": 2.22, "resistivity_times_mean_free_path_1e-16_ohm_m2": 13.7, "lowest_plasma_frequency_eV": 2.48, "highest_plasma_frequency_eV": 3.41, "resistivity_times_mean_free_path_along_best_axis_1e-16_ohm_m2": 11.9, "resistivity_times_mean_free_path_along_worst_axis_1e-16_ohm_m2": 19.4, "spin_polarisation_of_current_percent": 8}, "structure": {"cell": {"a": 9.12, "b": 5.673, "c": 9.544}, "sites": [["Pd", "2a", 0, 0, 0], ["Pd", "2a", 0, 0, 0.499], ["Pd", "4c", 0.2458, 0, 0.1711], ["Pd", "4c", 0.2485, 0, 0.6708], ["Pd", "4d", 0, 0.2494, 0.7494], ["Pd", "4e", 0.5, 0.249, 0.0928], ["Pd", "8f", 0.2489, 0.2482, 0.9213], ["Au", "2b", 0.5, 0, 0.3419], ["Sb", "2b", 0.5, 0, 0.8419]], "relaxed_in": "r²SCAN", "starting_structure": "a calculated one from the Alexandria database"}, "ground_state": {"method": "r²SCAN", "program": "dft", "energy_above_hull_meV_per_atom": 47, "magnetic_order": "ferromagnetic", "kind_of_order_is_decided_in_this_method": false}, "notes_on_the_results": {"notes": ["The plasma frequency is 3.41 eV along b, 3.41 along c and 2.48 along a, with a root mean square of 3.13.", "The resistivity times λ is 11.9 × 10⁻¹⁶ Ω m² along b, 12.0 along c and 19.4 along a, with a harmonic mean of 13.7.", "The mean plasma frequency is 2.30 eV for the majority spin and 2.13 eV for the minority spin, which add in squares. In these sums the two spins have 0.25 and 0.92 states per eV and atom, with root-mean-square velocities of 3.51 and 1.71 × 10⁵ m/s. With one relaxation time, the current's spin polarisation is 8%, in favour of the majority spin.", "The remaining notes are on the crystal's structure and ground state.", "The magnetic order is undecided, since the lowest states are too close to rank with confidence. DFT often gives a metal weak moments that the real one lacks, so this one's may not be real."]}, "run_times": {"this_property": ["r²SCAN single point with band energies, 55 runs (16 atoms, 960 k-points, spin-polarised): from 61 s (bands at 64 k-points) to 7.1 min (bands at 266 k-points) on 16 vCPUs, summing to 3.6 h.", "BoltzTraP2, band interpolation and Boltzmann transport, 5 runs (16 atoms): from 6 s (39 bands, 64 irreducible k-points) to 62 s (41 bands, 2,685 irreducible k-points) on 4 vCPUs (AMD EPYC), summing to 1.7 min.", "BoltzTraP2, band interpolation and Boltzmann transport (16 atoms, 41 bands, 7,168 irreducible k-points): 3.6 min on 32 vCPUs (Intel Xeon).", "Together these used 59 vCPU-hours."]}}